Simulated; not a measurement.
{"formula": "Ti2Rh9Ir", "space_group": "P4/mmm", "property": "relaxed structure and formation energy", "method": {"name": "r²SCAN", "program": "dft", "known_error": "On alloys and other crystals with few anions or none in our tests, it missed measured formation enthalpies by 0.05 eV per atom and volumes by 1.5% on average. Its competing phases and elements may have used any of our builds. Put on one zero, their energies agreed within 0.13 meV per atom in nine of ten, but about one magnetic run in fifty ended in another state."}, "notes": ["A learned potential took the relaxation's first steps, and DFT finished it. No distortion of lower symmetry was looked for, except any that an order of spins or orbitals brings, so the crystal may be unstable against one.", "The values with spin–orbit coupling rest on a further run, with no atom moved. All the others leave it out.", "The hull is built from a list of measured and predicted phases of these elements, in the same method. Most of those were relaxed by a learned potential and then loosely by DFT, which in a few left the potential's cell as it was.", "In our tests the cohesive energies of 22 transition metals missed by 0.4 eV per atom on average, and a compound carries its elements' errors in proportion.", "The states at the Fermi level are averaged over about 0.1 eV.", "A label such as Rh1 counts that element's sites, in the structure's order.", "The formation energy is relative to ω-Ti (lower in r²SCAN than its usual form), fcc Rh and fcc Ir.", "Our list of phases has no other structure of this formula, so none was compared."], "values": {"formation_energy_eV_per_atom": -0.449, "energy_above_hull_meV_per_atom": 23, "cohesive_energy_eV_per_atom": 5.9, "band_gap_eV": 0.0, "states_at_fermi_level_per_eV_per_atom": 0.69, "unenhanced_sommerfeld_coefficient_mJ_per_K2_per_mol_of_atoms": 1.62, "density_g_per_cm3": 12.06, "volume_Å3_per_atom": 13.93, "magnetic_order": "none", "formation_energy_with_spin_orbit_eV_per_atom": -0.452, "band_gap_with_spin_orbit_eV": 0.0, "states_at_fermi_level_with_spin_orbit_per_eV_per_atom": 0.72, "dimensions_of_bonding": 3, "is_polar": false, "nearest_neighbours_Å": {"Ti–Rh": 2.66, "Rh–Ir": 2.69, "Rh–Rh": 2.69}, "neighbours": {"Ti": "12 Rh (4 at 2.66, 4 at 2.69 and 4 at 2.77 Å) [cuboctahedron]", "Rh1": "8 Rh at 2.69 Å and 4 Ir at 2.69 Å [cuboctahedron]", "Rh2": "4 Ti at 2.66 Å and 8 Rh (4 at 2.69 and 4 at 2.72 Å) [cuboctahedron]", "Rh3": "4 Ti at 2.69 Å and 8 Rh (4 at 2.71 and 4 at 2.72 Å) [cuboctahedron]", "Rh4": "8 Rh (6 at 2.69 and 2 at 2.71 Å), 2 Ir at 2.69 Å and 2 Ti at 2.77 Å [cuboctahedron]", "Ir": "12 Rh at 2.69 Å [cuboctahedron]"}, "shortest_distances_of_other_pairs_Å": {"Ti–Ti": 3.71, "Ir–Ir": 3.81, "Ti–Ir": 3.91}, "lowest_mixture_of_other_formulas": [{"formula": "TiRh7", "space_group": "Fm-3m", "share_of_atoms": 0.333, "formation_energy_eV_per_atom": -0.354, "structure_is_from": "Alexandria"}, {"formula": "Ti2Rh5Ir", "space_group": "Pbam", "share_of_atoms": 0.333, "formation_energy_eV_per_atom": -0.692, "structure_is_from": "Alexandria"}, {"formula": "TiRh6Ir", "space_group": "Fm-3m", "share_of_atoms": 0.333, "formation_energy_eV_per_atom": -0.372, "structure_is_from": "OQMD"}], "energy_above_that_mixture_meV_per_atom": 23}, "structure": {"cell": {"a": 3.808, "c": 11.525}, "sites": [["Ti", "2g", 0, 0, 0.339], ["Rh", "1c", 0.5, 0.5, 0], ["Rh", "2e", 0, 0.5, 0.5], ["Rh", "2h", 0.5, 0.5, 0.332], ["Rh", "4i", 0, 0.5, 0.1644], ["Ir", "1a", 0, 0, 0]], "relaxed_in": "r²SCAN", "before_relaxation": {"source": "a calculated one from the Alexandria database", "space_group": "P4/mmm", "cell": {"a": 3.847, "c": 11.609}, "sites": [["Ti", "2g", 0, 0, 0.3391], ["Rh", "1c", 0.5, 0.5, 0], ["Rh", "2e", 0, 0.5, 0.5], ["Rh", "2h", 0.5, 0.5, 0.3319], ["Rh", "4i", 0, 0.5, 0.1646], ["Ir", "1a", 0, 0, 0]]}}, "notes_on_the_results": {"notes": ["No lower state came from starting with parallel or opposed spins."]}, "run_times": {"relaxation_and_ground_state": ["The learned potential PET-MAD, first guess at the structure, which DFT may not use (12 atoms): 9 s on 4 vCPUs (Intel Xeon).", "r²SCAN single point, 9 runs (12 atoms): from 9 s (243 k-points, light settings) to 19 s (243 k-points, spin-polarised, light settings) on 4 vCPUs (Intel Xeon), summing to 2.2 min.", "r²SCAN single point, 3 runs (24 atoms, spin-polarised, light settings): from 17 s (100 k-points) to 42 s (128 k-points) on 16 vCPUs (Intel Xeon), summing to 83 s.", "r²SCAN relaxation, 2 runs (12 atoms, 4 steps): 9 s (256 k-points) and 20 s (486 k-points) on 16 vCPUs (Intel Xeon).", "r²SCAN single point with band energies (12 atoms, 256 k-points, bands at 126 k-points): 23 s on 16 vCPUs (Intel Xeon).", "r²SCAN single point with density of states (12 atoms, 128 k-points, 1,024-point k-mesh for the density of states): 21 s on 4 vCPUs (Intel Xeon).", "r²SCAN+SOC single point with density of states (12 atoms, 128 k-points, 1,024-point k-mesh for the density of states): 17 s on 16 vCPUs (AMD EPYC).", "Together these used 51 vCPU-minutes."]}}